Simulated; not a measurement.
{"formula": "C15H15AsMoO3Si", "space_group": "P-1", "property": "spin–orbit splittings at the band edges", "method": {"name": "r²SCAN with spin–orbit coupling", "program": "dft", "known_error": "In our tests on 11 semiconductors with no atom heavier than tellurium, r²SCAN's split-off energies were typically 5% under the measured ones (in Carrier and Wei, arXiv:cond-mat/0403409), while its gaps are usually too narrow, and its spin splittings have had only one test against measurement (Sakano et al., arXiv:1205.3005)."}, "notes": ["The bands, and so the gap, were made self-consistent with spin–orbit coupling, with no atom moved.", "The crystal has an inversion, which with time reversal keeps every level twofold, so no band's spins are split.", "Coordinates of k are in the reciprocal axes of the conventional cell.", "The remaining notes are on the crystal's structure and ground state.", "In a crystal of molecules, the gap in r²SCAN+rVV10 was typically 35 to 45% narrower than by G₀W₀ in our tests."], "values": {"r²SCAN_gap_without_the_coupling_eV": 2.11, "r²SCAN_gap_with_the_coupling_eV": 2.1, "valence_top_at": "zone-boundary point k = (0.5, 0, 0)", "conduction_bottom_at": "zone-boundary point k = (0.5, 0, 0)", "valence_spin_splitting_meV": 0, "valence_spin_splitting_coefficient_α_eV_Å": 0, "conduction_spin_splitting_meV": 0, "conduction_spin_splitting_coefficient_α_eV_Å": 0}, "structure": {"cell": {"a": 6.896, "b": 10.624, "c": 11.286, "alpha": 70.33, "beta": 87.66, "gamma": 83.22}, "sites": [["Mo", "2i", 0.0204, 0.1743, 0.2726], ["H", "2i", 0.0686, 0.4609, 0.7273], ["H", "2i", 0.0684, 0.6119, 0.1358], ["H", "2i", 0.0638, 0.6751, 0.2625], ["H", "2i", 0.1523, 0.3632, 0.5241], ["H", "2i", 0.1972, 0.2111, 0.9034], ["H", "2i", 0.2262, 0.9806, 0.8978], ["H", "2i", 0.2756, 0.5042, 0.5106], ["H", "2i", 0.3068, 0.7867, 0.0914], ["H", "2i", 0.3548, 0.8235, 0.2927], ["H", "2i", 0.3578, 0.1728, 0.4497], ["H", "2i", 0.365, 0.9634, 0.4132], ["H", "2i", 0.4107, 0.3477, 0.5263], ["H", "2i", 0.3592, 0.5364, 0.7274], ["H", "2i", 0.4652, 0.374, 0.7358], ["H", "2i", 0.4902, 0.4337, 0.8629], ["Si", "2i", 0.2848, 0.4632, 0.3089], ["C", "2i", 0.0666, 0.5833, 0.2384], ["C", "2i", 0.1135, 0.9897, 0.6733], ["C", "2i", 0.1256, 0.7699, 0.6002], ["C", "2i", 0.1942, 0.7388, 0.8453], ["C", "2i", 0.2315, 0.1264, 0.9887], ["C", "2i", 0.2478, -0.0023, 0.9854], ["C", "2i", 0.263, 0.1515, 0.1015], ["C", "2i", 0.2804, 0.4142, 0.4838], ["C", "2i", 0.2844, 0.3077, 0.2636], ["C", "2i", 0.2934, 0.8877, 0.0955], ["C", "2i", 0.3091, 0.0395, 0.2136], ["C", "2i", 0.3218, 0.9077, 0.2069], ["C", "2i", 0.3347, 0.0551, 0.3338], ["C", "2i", 0.3329, 0.1782, 0.3537], ["C", "2i", 0.4865, 0.4625, 0.7604], ["As", "2i", 0.2289, 0.3367, 0.0944], ["O", "2i", 0.1925, 0.0857, 0.6474], ["O", "2i", 0.2149, 0.7387, 0.5225], ["O", "2i", 0.3136, 0.6865, 0.921]], "relaxed_in": "r²SCAN+rVV10", "starting_structure": "a measured one from the Crystallography Open Database"}, "ground_state": {"method": "r²SCAN+rVV10", "program": "dft", "energy_above_hull_meV_per_atom": 317, "magnetic_order": "none"}, "notes_on_the_results": {"notes": ["Without the coupling, neither edge is a threefold level that lies clear of the other bands, so no split-off energy is given.", "The remaining notes are on the crystal's structure and ground state.", "Its volume ends 5% smaller than in the measured structure from which it began. The calculation leaves out thermal and zero-point expansion."]}, "run_times": {"this_property": ["r²SCAN single point, 2 runs (72 atoms): 22 s (12 k-points) and 46 s (60 k-points) on 16 vCPUs (Intel Xeon).", "r²SCAN single point with band energies, 2 runs (72 atoms, 12 k-points): 24 s (bands at 38 k-points) and 53 s (bands at 70 k-points) on 16 vCPUs.", "r²SCAN+SOC single point with band energies (72 atoms, 12 k-points, with a search for the band edges over many further k-points): 1.9 min on 16 vCPUs (Intel Xeon).", "Together these used 69 vCPU-minutes."]}}